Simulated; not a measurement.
{"formula": "B2O3", "space_group": "P3_121", "property": "core-level shift in X-ray photoemission", "of": {"line": "O 1s", "reference": "IrO₂, in space group 136"}, "method": {"name": "r²SCAN without spin–orbit coupling, with a core electron taken out of one atom in a supercell of 60 atoms, and the valence electrons relaxed (ΔSCF). Our own script subtracts the reference crystal's result", "program": "VASP 6.6.1, with our DFT code and pydefect 0.10.1 for a charged supercell's images", "known_error": "In our tests on 16 lines of oxides with a gap, 11 shifts were 0.4 to 1.5 eV above the measured ones, by 1.1 on average, and the others, which were Ti's and those of the narrow-gap Bi₂O₂Se, were up to 0.8 below them."}, "notes": ["The hole leaves the supercell charged. The screening part includes a correction of +0.93 eV for its periodic images, with the electrons' permittivity of 2.7 that our DFT code gives in r²SCAN.", "Counted from the valence band's top, as the known error's measurements of such crystals are too, a shift tells as much of that top as of the atom's charge. Counted from the Fermi level, as most spectra are, the line would lie higher by up to that top's real distance from the conduction band. The top is r²SCAN's, whose error differs between kinds of state, so a small shift between two crystals with unlike tops may be the functional's.", "The sites of O are numbered as the structure lists them, and a value without a site is the mean over its atoms.", "A positive shift is a higher binding energy than the reference's. The initial-state part is from the level's depth in the ground state, and the screening part is positive where the hole is screened less well than in the reference. Satellites, vibrations and surfaces are left out.", "The level's depth is from the crystal's own cell, and the screening part from two runs of the supercell with the same settings, with the hole and without. There the hole's atom is a species of its own, and the others may have softer PAW files.", "The reference was calculated at its measured structure.", "The remaining notes are on the crystal's structure and ground state.", "The gap in r²SCAN is typically 20 to 30% too narrow, by our tests."], "structure": {"cell": {"a": 4.346, "c": 8.398}, "sites": [["B", "6c", 0.1682, 0.3977, 0.8914], ["O", "3a", 0.8398, 0, "1/3"], ["O", "6c", 0.1431, 0.5454, 0.462]], "relaxed_in": "r²SCAN", "starting_structure": "a measured one from the Crystallography Open Database"}, "values": {"binding_energy_from_the_valence_band_top_eV": 529.4, "binding_energy_shift_eV": -0.6, "initial_state_part_eV": -3.89, "screening_part_eV": 3.3, "binding_energy_from_the_valence_band_top_by_site_eV": {"O1": 529.38, "O2": 529.42}, "binding_energy_shift_by_site_eV": {"O1": -0.62, "O2": -0.58}, "initial_state_part_by_site_eV": {"O1": -3.92, "O2": -3.88}, "screening_part_by_site_eV": {"O1": 3.3, "O2": 3.3}, "counted_from": "the valence band's top", "reference_counted_from": "the Fermi level"}, "ground_state": {"method": "r²SCAN", "program": "our DFT code", "energy_above_hull_meV_per_atom": 0, "magnetic_order": "none"}, "run_times": {"this_property": ["Our DFT code, r²SCAN DFPT permittivity and Born charges with their ground state (15 atoms, 81 k-points, further k-points of its own for the field's response): 8 s on 16 vCPUs (AMD EPYC).", "pydefect, image-charge correction: 2 s on 4 vCPUs (AMD EPYC).", "Its runs, timed or not, include those on its reference."]}}